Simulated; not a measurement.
{"conductor": "Mo (bcc)", "boundary": "Σ19 (116)[1-10] symmetric tilt boundary", "disorientation_deg": 26.5, "guest": "Al", "series": ["The resistance that guests add to the Σ19 (116)[1-10] symmetric tilt boundary of Mo (bcc)", "The resistance that Al adds to conductors' grain boundaries"], "method": "Landauer transmission at zero bias between two semi-infinite perfect crystals, from plane-wave PAW DFT in our DFT code, in r²SCAN, PBEsol and LAK (the meta-GGA of Lebeda, Aschebrock and Kümmel), all on one structure. The junction's potential comes from a slab of 97 atoms, with about 15 Å or more of each crystal, k-points that span 38 Å or more, a Gaussian smearing of 0.1 eV and no search for lower electronic states. Each crystal's potential comes from a bulk run of its own. The plane waves fade out smoothly around 450 eV in r²SCAN, 300 eV in PBEsol and 570 eV in LAK. The conductance per area, G, is averaged over the electrons' energies at 300 K, with the atoms at rest, and is summed over 940 inequivalent k-points in r²SCAN, which the program refined. With G₁ and G₂ the perfect crystals' ballistic conductances, the specific resistance is 1/G − (1/G₁ + 1/G₂)/2, a formula that takes the arriving electrons' directions to be randomised. 1 fΩ m² is 10⁻¹⁵ Ω m². Those sizes and methods are of the cell with 3.27 guests per nm². The clean boundary has the same cutoffs, in its own repeat.", "structure_found_by": "The clean boundary is flat, ordered and at 0 K. 2,052 trials on interatomic potentials, ranked by the learned potential PET-MAD, proposed its forms. r²SCAN relaxed the best in a periodic bicrystal, whose boundaries are about 14 Å apart, and this is the lowest that ended soundly, or the simplest that ties with it. It was then set between two perfect crystals at r²SCAN's lattice, which were held at the offset of that bicrystal's grains, and r²SCAN relaxed the 20 Å between them again, in a slab with about 7 Å or more of each. At 1.63 guests per nm², a learned potential proposed the guest's sites, r²SCAN relaxed 7 of them, and the lowest sound one was taken. Each denser cell starts from that site in a smaller repeat, with no new search, so it needn't be the lowest form at its coverage, and whether it would form wasn't calculated. Every cell was relaxed as a bicrystal with guests at one of its two boundaries, whose grains could part and slide, and then between perfect crystals as the clean one was. The guests are an ordered array, and not a random one. The dilute guest had no moment over 0.1 μB, so no cell has spin.", "tests": "On 15 ordered grain boundaries in 11 conductors, 25 Å of each crystal in the slab changed the resistance by at most 0.5%. Relaxing a region about 10 Å thicker around each of those boundaries changed its resistance by at most 2%. As a second code, SIESTA with TBtrans repeated 200 of our smaller ordered boundaries in PBEsol, on the same structures and by the same formula. Of those, 95 had a guest, and 183 were drawn at random. It gave no result on 2 more. Our DFT code's whole resistance differed from SIESTA's by a median 1.3%, and by at most 20%. In seven null tests, in which the guest was the host's own atom in a shaken supercell, the resistance came within 1.5% of the clean boundary's, and our margin for a real change is twice that. Without the refined run, what the guests add in the main method moved by a median 0.2% of the clean boundary's resistance, and by at most 3%, in 51 cells of 19 cases. A null test at copper's coherent twin was then 3.6% off, so without that run the margin is 7% at a boundary that reflects under a tenth.", "lab_check": "We found no usable measurement of what a known amount of an impurity adds to a boundary's resistance. On elemental metals' clean boundaries this method missed its lab check, as in earlier studies, since real polycrystals resisted up to several times as much.", "the_dilute_site": {"about": "In r²SCAN, PBEsol and RPBE, on r²SCAN's structures, scaled to each method's lattice, at a fixed length and at 0 K. A negative energy favours the boundary over the guest's lowest site in the bulk. In 20 tests, twice the area moved such an energy by about 0.04 eV on average (3 to 6% of the mean size), and by 0.2 eV at most. The lab check above isn't of these energies.", "sort": "in place of Mo", "distance_from_the_boundary's_plane_A": 0.51, "segregation_energy_eV": {"r²SCAN": -0.67, "PBEsol": -0.59, "RPBE": -0.58}}, "by_coverage": [{"guests_per_nm2": 1.63, "guests'_spacing_along_their_rows_and_between_those_A": [8.2, 7.5], "doubts": ["Some of these results are doubtful; see the notes after them."], "results": {"r²SCAN": {"specific_resistance_fOhm_m2": 0.916, "conductance_per_fOhm_m2": 0.5791, "perfect_crystal's_ballistic_conductance_per_fOhm_m2": 1.23, "percent_of_channels_reflected": 53.1, "program's_estimate_of_the_k_sum's_error_in_the_conductance_percent": 0.8}, "PBEsol": {"specific_resistance_fOhm_m2": 0.884, "conductance_per_fOhm_m2": 0.5986, "perfect_crystal's_ballistic_conductance_per_fOhm_m2": 1.27, "percent_of_channels_reflected": 52.9, "program's_estimate_of_the_k_sum's_error_in_the_conductance_percent": 0.9}, "LAK": {"specific_resistance_fOhm_m2": 0.954, "conductance_per_fOhm_m2": 0.5572, "perfect_crystal's_ballistic_conductance_per_fOhm_m2": 1.19, "percent_of_channels_reflected": 53.2, "program's_estimate_of_the_k_sum's_error_in_the_conductance_percent": 0.7}}, "clean_boundary's_specific_resistance_fOhm_m2": {"r²SCAN": 0.851, "PBEsol": 0.82, "LAK": 0.897}, "added_resistance_fOhm_m2": {"r²SCAN": 0.065, "PBEsol": 0.064, "LAK": 0.058}, "added_as_percent_of_the_clean": {"r²SCAN": 8, "PBEsol": 8, "LAK": 6}, "agreement": "All 3 methods with a value have it raise the resistance, by 6% to 8%.", "in_r²SCAN": {"guest's_neighbours_within_1.25_times_its_shortest_bonds_A": {"Mo": [2.57, 2.57, 2.62, 2.62, 2.62, 2.64, 2.64, 2.76, 2.78, 3.06, 3.06]}, "widening_over_the_clean_boundary_A": -0.09, "grains'_slide_from_the_start_A": 0.05, "largest_change_in_a_distance_under_3.5_A_from_the_start_A": 0.04, "guest's_Bader_charge_e": 1.19}, "notes_on_the_results": {"doubts": ["In r²SCAN and PBEsol and LAK this cell or the clean one lacks the second, refined self-consistent run, so their difference is less sure."]}}, {"guests_per_nm2": 3.27, "guests'_spacing_along_their_rows_and_between_those_A": [4.5, 6.9], "doubts": ["Some of these results are doubtful; see the notes after them."], "results": {"r²SCAN": {"specific_resistance_fOhm_m2": 0.901, "conductance_per_fOhm_m2": 0.5852, "perfect_crystal's_ballistic_conductance_per_fOhm_m2": 1.24, "percent_of_channels_reflected": 52.7, "program's_estimate_of_the_k_sum's_error_in_the_conductance_percent": 0.8}, "PBEsol": {"specific_resistance_fOhm_m2": 0.872, "conductance_per_fOhm_m2": 0.6036, "perfect_crystal's_ballistic_conductance_per_fOhm_m2": 1.27, "percent_of_channels_reflected": 52.6, "program's_estimate_of_the_k_sum's_error_in_the_conductance_percent": 0.8}, "LAK": {"specific_resistance_fOhm_m2": 0.944, "conductance_per_fOhm_m2": 0.5618, "perfect_crystal's_ballistic_conductance_per_fOhm_m2": 1.2, "percent_of_channels_reflected": 53.0, "program's_estimate_of_the_k_sum's_error_in_the_conductance_percent": 0.8}}, "clean_boundary's_specific_resistance_fOhm_m2": {"r²SCAN": 0.851, "PBEsol": 0.82, "LAK": 0.897}, "added_resistance_fOhm_m2": {"r²SCAN": 0.05, "PBEsol": 0.052, "LAK": 0.047}, "added_as_percent_of_the_clean": {"r²SCAN": 6, "PBEsol": 6, "LAK": 5}, "agreement": "All 3 methods with a value have it raise the resistance, by 5% to 6%.", "in_r²SCAN": {"guest's_neighbours_within_1.25_times_its_shortest_bonds_A": {"Mo": [2.55, 2.55, 2.6, 2.6, 2.6, 2.61, 2.61, 2.73, 2.75, 3.05, 3.05]}, "widening_over_the_clean_boundary_A": -0.2, "grains'_slide_from_the_start_A": 0.11, "largest_change_in_a_distance_under_3.5_A_from_the_start_A": 0.23, "guest's_Bader_charge_e": 1.28}, "notes_on_the_results": {"doubts": ["In r²SCAN and PBEsol and LAK this cell or the clean one lacks the second, refined self-consistent run, so their difference is less sure."]}}], "the_boundary": {"about": "In r²SCAN, for the clean boundary in the periodic bicrystal. A bond joins atoms within 3.8 Å. An atom is disturbed if its neighbours lie, as a root mean square, over a tenth of the shortest bond from their places in either grain.", "lattice_constants_A": [3.151, 3.151, 3.151], "energy_J_m2": 2.155, "excess_volume_A3_per_A2": 0.3, "repeat's_area_A2": 30.6, "the_boundary's_plane_is": "no mirror or glide plane", "disturbed_atoms_per_nm2": 32.7, "net_bonds_missing_per_nm2": 13.1, "shortest_distances_A": {"bicrystal": {"Mo–Mo": 2.55}, "bulk": {"Mo–Mo": 2.73}}}, "structure_at_3.27_guests_per_nm2": {"guest's_place_among_the_atoms_between_counted_from_0": 19, "repeat_in_the_plane_A": [[4.4559, 0.0, 0.0], [0.0, 6.867, 0.0]], "lower_crystal": {"fills_the_heights_below_A": 4.004, "vectors_A": [[-4.4559, 0.0, 0.0], [0.0, -6.867, 0.0], [2.2279, 2.1685, 0.5111]], "atoms_A": [["Mo", 3.342, 3.543, 6.815]]}, "atoms_between_A": [["Mo", 1.114, 6.434, 4.257], ["Mo", 3.342, 1.738, 4.769], ["Mo", 1.114, 3.906, 5.28], ["Mo", 3.342, 6.077, 5.798], ["Mo", 1.114, 1.376, 6.304], ["Mo", 3.342, 3.542, 6.819], ["Mo", 1.115, 5.713, 7.314], ["Mo", 3.342, 1.004, 7.856], ["Mo", 1.114, 3.18, 8.345], ["Mo", 3.342, 5.347, 8.86], ["Mo", 1.115, 0.65, 9.386], ["Mo", 3.342, 2.826, 9.882], ["Mo", 1.115, 5.025, 10.343], ["Mo", 3.343, 0.286, 10.952], ["Mo", 1.114, 2.433, 11.397], ["Mo", 3.343, 4.665, 11.869], ["Mo", 1.115, 6.827, 12.523], ["Mo", 3.342, 2.0, 12.931], ["Mo", 1.115, 4.331, 13.223], ["Al", 3.343, 3.989, 14.518], ["Mo", 1.114, 1.905, 14.53], ["Mo", 3.342, 6.574, 14.804], ["Mo", 1.114, 4.298, 15.835], ["Mo", 3.342, 2.028, 16.152], ["Mo", 1.114, 6.819, 16.503], ["Mo", 3.342, 4.664, 17.18], ["Mo", 1.114, 2.435, 17.682], ["Mo", 3.342, 0.285, 18.12], ["Mo", 1.114, 5.017, 18.723], ["Mo", 3.342, 2.82, 19.198], ["Mo", 1.114, 0.644, 19.661], ["Mo", 3.342, 5.347, 20.208], ["Mo", 1.115, 3.178, 20.722], ["Mo", 3.342, 1.009, 21.219], ["Mo", 1.114, 5.714, 21.755], ["Mo", 3.342, 3.544, 22.253], ["Mo", 1.114, 1.373, 22.756], ["Mo", 3.342, 6.073, 23.276], ["Mo", 1.114, 3.9, 23.787]], "upper_crystal": {"fills_the_heights_above_A": 24.041, "vectors_A": [[4.4559, 0.0, 0.0], [0.0, 6.867, 0.0], [-2.2279, -2.1685, 0.5111]], "atoms_A": [["Mo", 1.114, 3.179, 20.719]]}}, "run_times": ["r²SCAN relaxation between two leads, in our DFT code (67 atoms): 13 s on one H200.", "r²SCAN relaxation of a bicrystal and its third vector, in our DFT code, 2 runs (108 atoms): 106 to 139 s each on 32 vCPUs (AMD EPYC, Intel Xeon).", "r²SCAN relaxation between two leads, in our DFT code, 2 runs (67 to 134 atoms): 108 to 418 s each on 32 vCPUs (AMD EPYC, Intel Xeon).", "r²SCAN transmission in our DFT code, 2 runs (97 to 194 atoms): 104 to 169 s each on one H100.", "PBEsol transmission in our DFT code, 3 runs (97 to 194 atoms): 62 to 145 s each on one H100.", "LAK transmission in our DFT code, 2 runs (97 to 194 atoms): 2,414 to 5,363 s each on 32 vCPUs (Intel Xeon).", "r²SCAN transmission in our DFT code (97 atoms): 1,720 s on 32 vCPUs (Intel Xeon).", "r²SCAN relaxation of a bicrystal and its third vector, in our DFT code, 2 runs (54 atoms): 66 to 187 s each on 16 vCPUs (AMD EPYC, Intel Xeon).", "LAK transmission in our DFT code (97 atoms): 128 s on one H100."]}